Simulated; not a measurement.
{"guest": "Br", "face": "ε-TaN(10-11)", "about": "Br in place of Ta, from the face inwards. That bears on whether it gathers at the face of a growing film of TaN, or is buried in it. The face was cut from the crystal with a = 5.21, c = 2.91 Å, with N outermost.", "method": "Plane-wave PAW DFT in VASP 6.6.1, with its usual datasets at 450 eV. rev-vdW-DF2 made the structures, from the proposals of the learned potential PET-MAD. RPBE, BEEF-vdW and r²SCAN+rVV10 are single points on those, with all lengths scaled to each one's own lattice. The face is an ideal one, in a small cell with no other defect, and energies are electronic unless they say otherwise. The slab is Ta45N45, 11.6 Å thick with its lowest 33 atoms held, in a cell of 0.84 nm² by 25.2 Å. Its k-mesh is 2×2 shifted for structures and 4×4 shifted for energies, which are extrapolated from a Gaussian smearing of 0.2 eV, and have a dipole correction. The slab's runs have no spin, and each state was tested for a magnet from one start in rev-vdW-DF2. Against rev-vdW-DF2's, lengths are +0.8% in RPBE, +0.4% in BEEF-vdW, -0.2% in r²SCAN+rVV10. The guest is counted from HBr less ½ H2, in the gas, and the atom that it replaces from solid Ta, which needn't be in equilibrium with this compound.", "search": "One Ta atom was replaced in each of 4 of its planes, which belong to 2 unlike sublattices. Energies are compared within each. At each site, PET-MAD relaxed 32 starts up to 1.5 Å off the site, and DFT the lowest one or two that stayed within 2.4 Å of it and left the other atoms on theirs. Any structure in which whole planes of the film had slid was set aside, even if lower, since these values are for the unfaulted film. The guest may be lower between the atoms, on top of the face, or where a neighbour has filled the site, none of which is sought here, and nor is any barrier.", "known_errors": ["Our check against measurements, mostly quoted ones, had only lone atoms in pure metals, with no halogen and only two on a lattice site. It added the interstitials' zero-point energies. For the deepest H's energy against the enthalpy of solution in the bulk, in 14 cases (H), rev-vdW-DF2 was off by a mean 0.11 eV (24% of their mean size), and by 21% in the changes between them, which met our mark. The first figure is 42% in RPBE, 52% in BEEF-vdW and 23% in r²SCAN+rVV10. For the face's state against the deepest, beside the enthalpy of segregation, in 15 cases (C, S, Si and H), rev-vdW-DF2 was off by a mean 0.29 eV (23% of their mean size), and by 56% in the changes between them, which missed our mark. The first figure is 25% in RPBE, 25% in BEEF-vdW and 30% in r²SCAN+rVV10. Those on a lattice site were off by 0.70 eV (50%) and 0.75 eV (79%), against measurements that we had marked beforehand as weak.", "In random samples, the differences between a case's states and tops moved by a mean 0.01 eV (1% of their mean size) and at most 0.10 eV, in 174 cases, with two more k-points each way in rev-vdW-DF2. Lone atoms' formation energies then moved by a mean 0.01 eV (1% of their mean size) and at most 0.14 eV, in 171 cases. The Bader charges' grid wasn't tested.", "Our DFT code, a second code with its own datasets, differed on the energies between states and tops by a mean 0.02 eV (1% of their mean size) and at most 0.14 eV, in 122 cases, and in r²SCAN+rVV10 by a mean 0.02 eV (1% of their mean size) and at most 0.15 eV, in 122 cases. It didn't repeat the formation energies.", "On lattice sites, a larger slab moved those differences in rev-vdW-DF2 by a mean 0.11 eV (13% of their mean size) and at most 0.53 eV, in 18 cases, and the formation energies by a mean 0.09 eV (5% of their mean size) and at most 0.59 eV, in 20 cases.", "Between the atoms, a larger slab moved those differences in rev-vdW-DF2 by a mean 0.08 eV (4% of their mean size) and at most 0.37 eV, in 9 cases, and the formation energies by a mean 0.05 eV (4% of their mean size) and at most 0.20 eV, in 9 cases.", "With three times the starts, on the same potential, 1 of 119 states and 1 of 15 tops were new or over 0.05 eV lower."], "sites": [{"site_under_the_outermost_atoms_Å": 0.6, "sublattice": "A", "outcome": "No minimum was found with the guest on that site. DFT's starts ended 2 with the guest over 2.4 Å from the site."}, {"site_under_the_outermost_atoms_Å": 0.9, "sublattice": "B", "outcome": "No minimum was found with the guest on that site. DFT's starts ended 2 with one of the film's atoms moved by over 1.5 Å."}, {"site_under_the_outermost_atoms_Å": 3.3, "sublattice": "B", "the_guest_lies": "in the site", "formation_energy_eV": {"rev-vdW-DF2": 6.71, "RPBE": 7.2, "BEEF-vdW": 6.94, "r²SCAN+rVV10": 7.3, "range": "0.59 eV, 8% of their mean size", "signs": "agree"}, "in_rev-vdW-DF2": {"move_off_the_site_Å": 0.67, "height_over_the_clean_face's_outermost_atoms_Å": -2.74, "nearest_neighbours_Å": {"N": [2.4, 2.43, 2.51], "Ta": [2.43]}, "bader_charge_e": -0.32, "largest_move_of_a_film_atom_Å": 0.36, "it_and_its_neighbours_Å": "Br 0.00 0.00 -2.74; N 1.67 -1.62 -3.30; Ta 0.54 1.04 -0.62; N -0.28 1.77 -4.39; N -2.24 -0.99 -2.16"}}, {"site_under_the_outermost_atoms_Å": 3.7, "sublattice": "A", "the_guest_lies": "beside or over the vacancy, rather than in it", "formation_energy_eV": {"rev-vdW-DF2": 9.05, "RPBE": 9.17, "BEEF-vdW": 8.92, "r²SCAN+rVV10": 9.57, "range": "0.65 eV, 7% of their mean size", "signs": "agree"}, "in_rev-vdW-DF2": {"move_off_the_site_Å": 1.25, "height_over_the_clean_face's_outermost_atoms_Å": -4.15, "nearest_neighbours_Å": {"N": [2.35, 2.35, 2.37, 2.4, 2.84], "Ta": [2.4, 2.49, 2.49]}, "bader_charge_e": -0.23, "largest_move_of_a_film_atom_Å": 0.42, "it_and_its_neighbours_Å": "Br 0.00 0.00 -4.15; N -0.43 -2.20 -4.84; N -0.41 2.08 -3.13; N 0.66 -0.74 -2.00; Ta 0.25 2.05 -5.37; N -1.46 0.59 -5.95; Ta 2.26 0.02 -3.11; Ta 1.24 -1.40 -5.79; N 2.18 1.82 -4.21"}}], "doubts": ["Some of these results are doubtful; see the notes after them."], "notes_on_the_results": {"doubts": ["The state at 3.7 Å isn't the lowest that was found. A structure with one of the film's atoms moved by over 1.5 Å lies 3.47 eV lower, in rev-vdW-DF2 on the structures' mesh, and such structures weren't sought for themselves."]}, "run_times": ["rev-vdW-DF2 single points on a crystal at several volumes in VASP, 2 runs (1 to 6 atoms): 398 to 472 s each on 16 vCPUs (AMD EPYC).", "RPBE single points on a crystal at several volumes in VASP, 2 runs (1 to 6 atoms): 25 to 100 s each on 16 vCPUs (AMD EPYC).", "BEEF-vdW single points on a crystal at several volumes in VASP, 2 runs (1 to 6 atoms): 386 to 478 s each on 16 vCPUs (AMD EPYC).", "r²SCAN+rVV10 single points on a crystal at several volumes in VASP, 2 runs (1 to 6 atoms): 97 to 345 s each on 16 vCPUs (AMD EPYC, Intel Xeon).", "a search with the learned potential PET-MAD, 5 runs (90 atoms): 82 to 188 s each on 16 vCPUs (AMD EPYC, Intel Xeon).", "rev-vdW-DF2 relaxation of a slab in VASP, with the learned potential PET-MAD choosing the steps, 10 runs (90 atoms): 694 to 4,877 s each on 16 vCPUs (AMD EPYC, Intel Xeon).", "rev-vdW-DF2 single point on a slab in VASP, with Bader's charges by critic2, 3 runs (90 atoms): 1,072 to 1,184 s each on 16 vCPUs (AMD EPYC, Intel Xeon).", "RPBE, BEEF-vdW and r²SCAN+rVV10 single points on a slab in VASP, 3 runs (90 atoms): 4,362 to 4,606 s each on 16 vCPUs (AMD EPYC, Intel Xeon).", "rev-vdW-DF2 test for spin in VASP, 3 runs (90 atoms): 1,195 to 1,986 s each on 16 vCPUs (AMD EPYC, Intel Xeon).", "rev-vdW-DF2 relaxation of a molecule, and its single points in four functionals, in VASP, 2 runs (2 atoms): 132 to 145 s each on 16 vCPUs (AMD EPYC)."]}